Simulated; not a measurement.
{"formula": "LiPF6", "space_group": "R-3", "property": "dielectric response", "method": {"name": "r²SCAN perturbation theory, at 0 K", "program": "dft", "known_error": "In our tests against measurements, in r²SCAN, electronic permittivities of main-group and closed-shell compounds were typically 4% too high (65 crystals), and static ones under 20 were 4% off (85, mostly measured at room temperature)."}, "notes": ["The indices and the reflectance, at normal incidence, hold well below the gap and above the vibrations, and the polarisability is by Clausius and Mossotti's relation.", "Tensors have x along a and y in the plane of a and b, and a Born tensor is that of the atom at its site's listed position, with a row for each direction of the field.", "The listed frequencies are harmonic, at Γ and transverse, with each degenerate set given once. Stability away from Γ wasn't calculated.", "The remaining notes are on the crystal's structure and ground state.", "The gap of a halide in r²SCAN is typically 25 to 35% too narrow, by our tests."], "structure": {"cell": {"a": 4.843, "c": 12.631}, "sites": [["Li", "3a", 0, 0, 0], ["P", "3b", 0, 0, 0.5], ["F", "18f", 0.0418, 0.4189, 0.2405]], "relaxed_in": "r²SCAN", "starting_structure": "a calculated one from the Materials Project"}, "values": {"static_permittivity": 5.01, "electronic_permittivity": 1.88, "ionic_permittivity": 3.13, "refractive_index": 1.37, "principal_refractive_indices": [1.372, 1.372, 1.372], "birefringence": 0.0, "reflectance_below_the_gap": 0.025, "electronic_polarisability_Å3_per_formula_unit": 4.64, "static_permittivity_tensor": [[4.87, 0, 0], [0, 4.87, 0], [0, 0, 5.29]], "electronic_permittivity_tensor": [[1.88, 0, 0], [0, 1.88, 0], [0, 0, 1.88]], "born_charges_e": [{"site": "Li", "mean": 1.18, "tensor": [[1.16, -0.08, 0], [0.08, 1.16, 0], [0, 0, 1.21]]}, {"site": "P", "mean": 3.96, "tensor": [[3.97, 0.08, 0], [-0.08, 3.97, 0], [0, 0, 3.94]]}, {"site": "F", "mean": -0.86, "tensor": [[-0.85, -0.24, 0.27], [-0.24, -0.86, 0.26], [0.27, 0.26, -0.86]]}], "infrared_active_frequencies_cm-1": [266, 273, 309, 324, 551, 555, 799, 810], "permittivity_that_each_adds": [0.87, 1.44, 0.11, 0.07, 0.01, 0.06, 0.37, 0.18], "other_optical_frequencies_cm-1": [102, 124, 468, 469, 551, 747], "highest_polar_longitudinal_frequency_cm-1": 934}, "ground_state": {"method": "r²SCAN", "program": "dft", "energy_above_hull_meV_per_atom": 0, "magnetic_order": "none"}, "notes_on_the_results": {"notes": ["Of the 3.13 that the ions add to the mean permittivity, 1.44 comes from the vibration at 273 cm⁻¹ (kinetic energy 84% Li and 15% F), 0.87 from that at 266 cm⁻¹ (84% Li and 16% F) and 0.37 from that at 799 cm⁻¹ (57% P and 42% F). The polar vibrations' mean frequency, weighted by what each adds and taken over inverse squares, is 300 cm⁻¹.", "The lowest optical vibration's kinetic energy is 100% F, and the highest one's 59% P and 40% F.", "The structure's symmetry forbids piezoelectricity."]}, "run_times": {"this_property": ["r²SCAN DFPT Γ-point phonons, permittivity and Born charges with their ground state (8 atoms, 5×5×5 k-mesh, further k-points of its own for the field's response): 11 s on 16 vCPUs (Intel Xeon)."]}}